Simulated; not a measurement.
{"material": "amorphous SiO₂/largely crystalline HfO₂ with an oxide layer of 50% Ca and 50% Mg, at 10.9×10¹⁴ cations/cm²", "family": "thinner and thicker dipole layers between amorphous silica and largely crystalline hafnia", "design": {"dopant": "Ca", "codopant": "Mg", "share": 50, "cations": 12}, "added_cations_1e14_per_cm2": {"Ca": 5.44, "Mg": 5.44}, "method": "Learned potentials made this structure. NEP89 quenched the two films, and PET-MAD relaxed them, and then, with every mass set to 25 u, melted the middle of the stack at 5000 K, held it at 3200 K for 4.5 ps, cooled it to 1400 K in 9 ps and then to 100 K, and relaxed it. r²SCAN at 500 eV (PAW, Γ point, dipole correction) then relaxed it for up to 12 steps, towards 0.12 eV/Å. Atoms tagged 0 stayed where the potentials put them, and those tagged 2 moved as one body. The undoped stacks' and crystalline oxides' values were calculated beforehand in the DFT code, with the same PAW files. A threshold shift is the vacuum step of a blank, which is the same stack with a layer of HfO₂, less this stack's. The blank's layer has as many cations as this one. What HSE06 adds to the blank is taken from a blank with eight. No cell was tested for whether bonds still join the silica to the hafnia.", "check_against_measurements": "At this dose the method failed its check. With La, Al and Y, mean shifts from the blank were 0.37 V off, where predicting no shift gives 0.29, though the three came out in the measured order. From the stack with no layer, which wasn't the check's zero, they were 0.20 V off. The measured values were interpolated or scaled from other doses, and the other elements and quantities are unchecked at this one. No measured shift was compared for Ca. Measured with Mg alone, in other stacks: −0.2 V (Ritzenthaler et al., ICICDT 2015) and −0.5 V (Sato et al., VLSI Symposium 2008), both at unknown doses.", "limits": "There is no silicon channel, gate metal or fixed charge, and the layer was put at the interface by hand. The potentials have no explicit long-range electrostatics. PET-MAD's energies favour large dipoles more than r²SCAN's do, so it probably exaggerates differences between layers. The slab's free faces can set its gap. The melt's height is fixed by an assumed volume for each oxide, which the added thickness mostly repeats.", "note": "This is one small glass. Its step scatters from glass to glass by 0.6 to 1.2 V, depending on the layer, so only the mean of many is a prediction. A state's shares are as the DFT code divides it among the atoms, and another division would give other shares.", "zero_of_the_shifts": "The blank only adds HfO₂ to HfO₂, which should shift nothing, yet its vacuum step lies 0.41 ± 0.05 V from that of the stack with no layer, for an unknown cause. So the zero of these shifts is unsure by about that much, and those from the blank were mostly more negative than the measured ones.", "threshold_shift_of_all_cells_V": {"mean": -1.0, "standard_error": 0.08, "cells": 127, "mean_from_the_stack_with_no_layer": -0.579}, "r2SCAN": {"vacuum_step_hafnia_less_silica_eV": -1.041, "slab_gap_eV": 4.087, "highest_filled_state_shares": {"O": 0.93, "Si": 0.0, "Hf": 0.03, "Mg": 0.01, "Ca": 0.03}, "lowest_empty_state_shares": {"O": 0.39, "Si": 0.0, "Hf": 0.61, "Mg": 0.0, "Ca": 0.0}, "threshold_shift_V": 0.948, "largest_force_left_eV_per_angstrom": 0.118, "dopants": {"Ca": {"effective_coordination_number": 4.9, "oxygen_bond_angstrom": 2.359, "share_of_its_oxygens_on_Si": 0.32, "share_of_its_oxygens_on_Hf": 0.68}, "Mg": {"effective_coordination_number": 4.19, "oxygen_bond_angstrom": 2.001, "share_of_its_oxygens_on_Si": 0.42, "share_of_its_oxygens_on_Hf": 0.54}}, "Si_O_Si_bridges": 44, "oxygens_on_one_Si": 9, "O_O_bonds": 0}, "HSE06_on_that_structure": {"vacuum_step_hafnia_less_silica_eV": -1.161, "slab_gap_eV": 5.09}, "structure_from_the_learned_potentials": {"cell_angstrom": [10.5, 10.5, 29.0], "elements": "O O O O Si O O Si O O O Si O O Si O O Si O O O O O O O O O O Si O Si O Si O O Si O Si O O O O Si O Si O O Si O O Si Si Si O O Si O O O O O Si Si O Si Si O Si Si Si O O O O O O O O O O O Hf Hf O Hf Hf O O O O O O O O O O O O O Hf O Hf O Hf O O O Hf O O O O Hf O O O O O Hf O Hf O Hf Hf Hf Hf Hf Hf Hf Hf O O O Hf Hf O O Hf O O O Hf O Hf O O Mg Ca Mg O O Mg O O Ca Mg Ca O Ca O O O Mg Ca Mg Ca O O", "tags": "101111010100111100110011010010011000100010010101010101110000000101001001112111112221212111222121222222121211122211112212112111112122122222221112111111111111111111111111", "positions_angstrom": [[1.159, 2.058, 9.713], [8.316, 8.392, 5.377], [4.744, 7.77, 11.436], [0.2, 9.839, 12.363], [1.374, 9.937, 11.344], [9.328, 3.809, 12.821], [6.318, 6.711, 5.198], [3.468, 4.642, 10.904], [1.421, 1.264, 5.452], [6.175, 9.173, 10.033], [6.534, 1.057, 5.877], [5.37, 5.598, 5.89], [2.226, 8.48, 11.423], [4.427, 5.172, 9.581], [8.736, 7.442, 10.702], [3.339, 3.032, 10.721], [9.181, 1.003, 5.518], [1.27, 0.757, 8.749], [6.636, 8.007, 13.218], [0.434, 2.314, 14.505], [0.269, 9.429, 5.653], [5.67, 9.144, 5.685], [7.113, 4.432, 11.803], [3.36, 7.46, 9.082], [2.613, 5.385, 7.493], [2.156, 5.508, 10.886], [7.86, 4.992, 8.055], [8.038, 2.604, 7.235], [6.315, 8.495, 11.666], [3.978, 0.631, 5.653], [2.709, 4.539, 6.109], [9.423, 6.285, 9.842], [3.555, 8.324, 10.45], [3.137, 3.019, 6.406], [5.168, 0.045, 7.95], [8.206, 8.943, 8.277], [1.066, 9.993, 9.727], [0.126, 0.5, 6.036], [1.202, 4.577, 5.517], [2.591, 0.856, 7.822], [4.478, 4.889, 12.14], [9.595, 8.329, 7.699], [6.825, 8.054, 5.96], [3.777, 9.868, 10.011], [2.78, 1.459, 6.321], [5.735, 1.173, 10.405], [8.992, 4.563, 5.715], [8.399, 3.501, 11.487], [10.44, 6.802, 5.724], [8.018, 1.932, 11.511], [10.389, 5.257, 6.198], [0.333, 3.512, 13.445], [3.793, 6.082, 8.334], [9.403, 7.496, 12.162], [9.145, 3.797, 10.057], [6.609, 1.14, 11.809], [3.939, 5.173, 5.221], [8.042, 10.459, 7.712], [7.034, 8.044, 7.589], [0.086, 0.824, 7.648], [4.993, 6.322, 7.291], [9.786, 8.22, 6.083], [7.77, 4.099, 6.705], [8.668, 8.83, 9.852], [9.235, 4.966, 8.924], [5.246, 10.385, 9.55], [6.305, 4.276, 6.046], [5.329, 0.082, 6.328], [1.994, 2.232, 11.094], [7.97, 1.132, 6.6], [10.423, 5.112, 7.832], [2.271, 0.764, 11.715], [9.07, 9.809, 14.892], [6.367, 3.32, 17.618], [5.648, 7.068, 23.747], [1.552, 3.755, 16.838], [4.434, 3.578, 19.987], [10.18, 3.58, 20.005], [9.766, 6.981, 15.759], [1.999, 6.822, 16.672], [8.41, 1.816, 21.985], [1.69, 8.813, 23.374], [4.276, 0.064, 22.274], [7.31, 5.722, 18.432], [9.524, 3.566, 22.274], [8.487, 7.127, 17.502], [5.688, 5.311, 21.791], [7.068, 3.503, 20.068], [4.571, 1.626, 17.982], [4.412, 0.103, 20.138], [8.089, 7.062, 23.8], [2.838, 0.064, 23.798], [3.161, 5.314, 21.986], [5.839, 1.822, 13.033], [0.397, 7.066, 23.746], [0.759, 4.988, 14.037], [5.648, 3.564, 23.749], [0.44, 8.812, 21.789], [2.838, 3.564, 23.802], [1.69, 5.314, 23.374], [8.089, 0.063, 23.798], [6.942, 8.813, 23.375], [2.358, 5.062, 18.999], [1.69, 1.812, 23.374], [7.201, 8.553, 18.33], [0.438, 5.314, 21.788], [9.636, 10.491, 20.186], [0.288, 8.758, 19.707], [4.865, 7.027, 20.019], [3.161, 1.815, 21.985], [8.412, 8.813, 21.985], [8.41, 5.315, 21.984], [0.401, 5.274, 16.124], [7.08, 10.079, 12.135], [2.153, 2.108, 18.845], [7.142, 6.88, 16.019], [8.089, 3.565, 23.801], [5.688, 1.806, 21.792], [3.184, 6.884, 18.213], [0.438, 1.805, 21.79], [5.845, 5.102, 19.656], [6.864, 0.278, 19.491], [6.941, 1.812, 23.376], [5.66, 8.998, 19.574], [3.096, 0.212, 18.256], [0.564, 5.486, 19.72], [0.325, 1.628, 19.552], [3.267, 3.534, 17.931], [4.275, 3.565, 22.278], [5.844, 1.953, 19.638], [2.838, 7.063, 23.799], [5.689, 8.812, 21.791], [9.798, 8.81, 17.934], [9.526, 0.065, 22.272], [6.941, 5.314, 23.376], [3.161, 8.814, 21.984], [0.398, 3.566, 23.744], [4.276, 7.066, 22.275], [5.648, 0.065, 23.747], [0.397, 0.064, 23.746], [1.741, 7.38, 19.553], [5.678, 2.382, 16.032], [10.027, 5.656, 18.032], [9.526, 7.064, 22.272], [6.239, 4.06, 14.977], [1.556, 10.297, 19.458], [6.216, 5.241, 16.632], [8.59, 3.728, 18.211], [8.987, 9.369, 12.98], [4.095, 8.837, 18.162], [2.064, 0.229, 16.561], [5.85, 5.765, 11.042], [6.843, 0.823, 15.939], [9.54, 1.511, 18.001], [9.032, 1.512, 15.57], [5.681, 3.733, 13.11], [8.201, 5.758, 14.3], [3.72, 2.822, 15.955], [0.441, 8.955, 15.941], [1.21, 3.149, 12.149], [7.149, 7.155, 10.922], [9.706, 7.047, 20.204], [1.916, 2.054, 15.736], [6.9, 9.126, 15.183], [8.443, 10.291, 18.504], [1.037, 6.613, 12.293], [9.193, 4.226, 15.93], [4.588, 5.36, 17.812]]}, "structure_after_r2SCAN": {"cell_angstrom": [10.5, 10.5, 29.0], "elements": "O O O O Si O O Si O O O Si O O Si O O Si O O O O O O O O O O Si O Si O Si O O Si O Si O O O O Si O Si O O Si O O Si Si Si O O Si O O O O O Si Si O Si Si O Si Si Si O O O O O O O O O O O Hf Hf O Hf Hf O O O O O O O O O O O O O Hf O Hf O Hf O O O Hf O O O O Hf O O O O O Hf O Hf O Hf Hf Hf Hf Hf Hf Hf Hf O O O Hf Hf O O Hf O O O Hf O Hf O O Mg Ca Mg O O Mg O O Ca Mg Ca O Ca O O O Mg Ca Mg Ca O O", "tags": "101111010100111100110011010010011000100010010101010101110000000101001001112111112221212111222121222222121211122211112212112111112122122222221112111111111111111111111111", "positions_angstrom": [[1.181, 2.088, 9.657], [8.316, 8.392, 5.377], [4.67, 7.767, 11.333], [0.181, 9.701, 12.417], [1.317, 9.935, 11.366], [9.069, 3.954, 12.615], [6.318, 6.711, 5.198], [3.331, 4.699, 10.906], [1.421, 1.264, 5.452], [6.138, 9.174, 9.966], [6.534, 1.057, 5.877], [5.37, 5.598, 5.89], [2.185, 8.494, 11.382], [4.337, 5.15, 9.575], [8.649, 7.404, 10.662], [3.269, 3.07, 10.852], [9.181, 1.003, 5.518], [1.27, 0.757, 8.749], [6.55, 7.874, 13.049], [0.038, 2.357, 14.243], [0.269, 9.429, 5.653], [5.67, 9.144, 5.685], [6.835, 4.257, 11.502], [3.323, 7.48, 9.018], [2.613, 5.385, 7.493], [2.02, 5.544, 10.799], [7.86, 4.992, 8.055], [8.038, 2.604, 7.235], [6.228, 8.446, 11.544], [3.978, 0.631, 5.653], [2.709, 4.539, 6.109], [9.434, 6.252, 9.881], [3.479, 8.342, 10.382], [3.137, 3.019, 6.406], [5.168, 0.045, 7.95], [8.206, 8.943, 8.277], [1.0, 10.024, 9.752], [0.126, 0.5, 6.036], [1.202, 4.577, 5.517], [2.591, 0.856, 7.822], [4.324, 5.032, 12.126], [9.595, 8.329, 7.699], [6.825, 8.054, 5.96], [3.72, 9.893, 9.985], [2.78, 1.459, 6.321], [5.656, 1.185, 10.373], [8.992, 4.563, 5.715], [8.214, 3.443, 11.32], [10.44, 6.802, 5.724], [7.952, 1.842, 11.491], [10.389, 5.257, 6.198], [0.042, 3.599, 13.249], [3.793, 6.082, 8.334], [9.221, 7.497, 12.149], [9.065, 3.72, 9.953], [6.504, 1.11, 11.78], [3.939, 5.173, 5.221], [8.042, 10.459, 7.712], [7.034, 8.044, 7.589], [0.086, 0.824, 7.648], [4.993, 6.322, 7.291], [9.786, 8.22, 6.083], [7.77, 4.099, 6.705], [8.638, 8.82, 9.857], [9.235, 4.966, 8.924], [5.195, 10.389, 9.529], [6.305, 4.276, 6.046], [5.329, 0.082, 6.328], [1.894, 2.267, 11.095], [7.97, 1.132, 6.6], [10.423, 5.112, 7.832], [2.149, 0.8, 11.747], [8.697, 9.989, 14.66], [5.816, 3.426, 17.406], [5.079, 7.164, 23.363], [1.128, 3.854, 16.482], [3.908, 3.662, 19.616], [9.673, 3.683, 19.63], [9.32, 7.088, 15.435], [1.525, 6.973, 16.32], [7.841, 1.913, 21.601], [1.121, 8.91, 22.99], [3.708, 0.161, 21.89], [6.812, 5.818, 18.089], [8.955, 3.663, 21.89], [8.011, 7.233, 17.199], [5.12, 5.407, 21.407], [6.562, 3.612, 19.775], [4.082, 1.69, 17.631], [3.875, 0.184, 19.768], [7.521, 7.159, 23.416], [2.269, 0.16, 23.414], [2.592, 5.411, 21.602], [5.725, 1.78, 13.0], [-0.172, 7.162, 23.362], [0.518, 5.055, 13.819], [5.079, 3.66, 23.365], [-0.129, 8.909, 21.404], [2.269, 3.66, 23.417], [1.121, 5.41, 22.989], [7.52, 0.16, 23.414], [6.373, 8.909, 22.991], [1.859, 5.164, 18.648], [1.121, 1.908, 22.99], [6.686, 8.657, 17.97], [-0.131, 5.411, 21.403], [9.084, 10.604, 19.793], [-0.276, 8.876, 19.334], [4.318, 7.115, 19.641], [2.592, 1.912, 21.601], [7.843, 8.91, 21.6], [7.841, 5.412, 21.6], [-0.042, 5.38, 15.839], [6.892, 10.032, 12.114], [1.655, 2.193, 18.464], [6.686, 6.995, 15.719], [7.52, 3.662, 23.417], [5.119, 1.902, 21.408], [2.687, 6.988, 17.885], [-0.131, 1.902, 21.406], [5.337, 5.177, 19.285], [6.339, 0.368, 19.165], [6.372, 1.909, 22.992], [5.144, 9.091, 19.204], [2.597, 0.297, 17.94], [0.067, 5.604, 19.365], [-0.181, 1.729, 19.184], [2.802, 3.633, 17.589], [3.706, 3.662, 21.894], [5.35, 2.054, 19.292], [2.269, 7.16, 23.415], [5.12, 8.908, 21.407], [9.279, 8.934, 17.554], [8.958, 0.161, 21.888], [6.372, 5.41, 22.992], [2.592, 8.91, 21.6], [-0.171, 3.662, 23.359], [3.707, 7.162, 21.891], [5.079, 0.162, 23.363], [-0.172, 0.161, 23.362], [1.191, 7.489, 19.166], [5.246, 2.406, 15.813], [9.531, 5.747, 17.694], [8.958, 7.161, 21.888], [5.875, 4.062, 14.78], [1.018, 10.392, 19.089], [5.73, 5.36, 16.291], [8.093, 3.841, 17.885], [8.844, 9.427, 12.837], [3.598, 8.927, 17.799], [1.633, 0.272, 16.216], [5.724, 5.752, 10.946], [6.48, 0.873, 15.891], [9.062, 1.656, 17.633], [8.605, 1.704, 15.28], [5.442, 3.686, 12.935], [7.832, 6.037, 13.995], [3.304, 2.879, 15.596], [0.053, 9.051, 15.622], [0.975, 3.2, 12.002], [7.059, 7.097, 10.749], [9.146, 7.155, 19.809], [1.512, 2.097, 15.444], [6.565, 9.268, 14.92], [7.878, 10.456, 18.05], [0.881, 6.678, 12.208], [8.799, 4.302, 15.592], [4.078, 5.464, 17.439]]}, "run_times": ["melt and quench of 2 cells with the learned potential PET-MAD, 64 runs (168 atoms): 3,122 to 6,261 s each on 4 vCPUs (AMD EPYC, Intel Xeon).", "r²SCAN relaxation, 127 runs (168 atoms): 114 to 1,164 s each on 16 vCPUs (AMD EPYC, Intel Xeon).", "HSE06 single point, 4 runs (168 atoms): 612 to 856 s each on 16 vCPUs (AMD EPYC, Intel Xeon)."]}